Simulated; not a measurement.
{"pair": "Kr–Sr", "atomic_numbers": [36, 38], "series": ["Short-range repulsion between Kr and another atom", "Short-range repulsion between Sr and another atom"], "about": "The energy of two neutral atoms as they're pushed together, over that of the separate atoms in the same method. It sets how an ion scatters and slows in plasma etching, sputtering and implantation. Each value is that of the lowest electronic state found with the nuclei at rest. A real collision can be too fast to stay in that state, and can eject electrons, and in a solid the neighbours change the last few eV.", "method": "All-electron calculations in PySCF, spin-unrestricted, with scalar relativity (spin-free X2C), Gaussian nuclei, density fitting and no spin–orbit coupling. The basis is Dyall's uncontracted all-electron triple-zeta one, to which we added even-tempered diffuse functions, and d and f functions in its gaps. It has no counterpoise correction. Of the functionals, r²SCAN is the main one, and only ωB97M-V has a term for dispersion.", "search": "At each distance r²SCAN searched the spins and the numbers of filled σ, π, δ and φ orbitals, in the like double-zeta basis, with real orbitals and the symmetry C2v. It moved one electron at a time, tried the neighbouring distances' configurations and orbitals, and tried opposite spins on the two atoms. The other methods ranked up to twelve of its configurations within 2 eV of its lowest, in that basis. Its own lowest few and each of theirs were then run in the triple-zeta basis, where each method gives its lowest. They all start from r²SCAN's orbitals, so they can miss a state that it puts higher or lacks, as where Hartree–Fock would part the two spins further, or slide into another of the same symmetry. No solution's stability was tested, so one may be a saddle point, and too high. For each free atom, up to eight within 2 eV were run in every method. A d-block atom was also run from every high-spin filling of its s and d orbitals, and of their hybrids. Under about 100 eV, Hartree–Fock then made a like search of its own for the pair, and gives the lower of its two results. MP2 and CCSD(T) weren't run on that search's states.", "correlated_methods": "CCSD(T) is unrestricted MP2 in the triple-zeta basis, plus the difference between CCSD(T) and MP2 in the double-zeta one, without its highest empty orbitals. For the pair it's the lowest over the configurations that are lowest in r²SCAN, ωB97M-V or MP2. A run with an amplitude over 0.6 has broken down, and isn't counted, for the pair or for an atom. CCSD(T) also needs the same Hartree–Fock determinant in both bases. So under 100 eV it isn't given where a jump in the difference between their MP2 correlation energies suggests otherwise, as at about 0.2% of points. MP2 and CCSD(T) correlate the outer 18 of the 74 electrons, and are given only at distances where a gap still lies between those and the rest. In MP2 tests of four heavy pairs that freeze shallow shells, that raised the repulsion by up to 4% at 20 to 110 eV, and by up to 16% at a few eV.", "formulas": "ZBL, Kr–C and Molière aren't calculations of this pair. They're the general screened Coulomb formulas that simulators of sputtering and implantation use, with the last two on Firsov's screening length, as in SDTrimSP's manual (Mutzke et al., report IPP 2019-02).", "numerical_checks": "A sample of 89 pairs was searched again, about twice as widely. Atoms with open d shells are the hardest to search, and there is one such atom in 39 of those pairs, and two in 14. Of the sample's 1845 distances, the second search was over 0.05 eV lower at 5 (at worst by 0.08 eV, for Mg–La at 2.2 Å, or 4% of its energy of 2.11 eV), and the first at 4 (at worst by 0.12 eV, for Br–Zr at 2 Å, or 7.1% of its energy of -1.67 eV). At 24 test geometries of 12 pairs, a much finer grid, exact integrals on the same density, and dropping fewer nearly dependent functions each moved r²SCAN's repulsion by at most 0.004 eV, and at most 0.7%.", "lab_check": "This sort of pair hasn't been checked against measurements, which we have only for pairs of noble gases. Pairs of noble gases missed our check against 26 curves of 14 pairs, which were fitted to the scattering of fast beams between 1954 and 1974, and mostly come from one review (Leonas, Sov. Phys. Usp. 15, 266 (1973)). At the middles of those curves, from 0.4 to 78 eV, r²SCAN's closest approach is off by a mean 5.4% (the mark was 5%, the signed mean is +3.7% and the worst 13%), CCSD(T)'s by 5.4% and the ZBL formula's by 9.7%. In its changes between pairs, of a mean 0.61 Å, r²SCAN is off by 21% (the mark was a third), with the right sign in 219 of the 222 over 0.1 Å.", "doubts": ["Some of these results are doubtful; see the notes after them."], "free_atoms_in_r²SCAN": {"Kr": {"spin": 0, "highest_filled_level_eV": -9.65}, "Sr": {"spin": 0, "highest_filled_level_eV": -3.58}}, "energies_eV": [{"distance_Å": 0.3, "r²SCAN": 8699.4, "LDA": 8678.3, "PBE0": 8694.3, "ωB97M-V": 8700.4, "Hartree–Fock": 8709.8, "MP2": 8704.7, "CCSD(T)": 8706.0, "ZBL": 8756.5, "Kr–C": 8523.0, "Molière": 8940.0}, {"distance_Å": 0.35, "r²SCAN": 5866.4, "LDA": 5847.9, "PBE0": 5863.2, "ωB97M-V": 5868.4, "Hartree–Fock": 5881.0, "MP2": 5875.0, "CCSD(T)": 5876.4, "ZBL": 5892.6, "Kr–C": 5746.2, "Molière": 6290.3}, {"distance_Å": 0.4, "r²SCAN": 4065.7, "LDA": 4051.0, "PBE0": 4062.9, "ωB97M-V": 4067.7, "Hartree–Fock": 4076.3, "MP2": 4071.1, "CCSD(T)": 4072.4, "ZBL": 4102.5, "Kr–C": 3998.0, "Molière": 4567.2}, {"distance_Å": 0.45, "r²SCAN": 2940.0, "LDA": 2927.9, "PBE0": 2937.9, "ωB97M-V": 2942.1, "Hartree–Fock": 2949.6, "MP2": 2944.3, "CCSD(T)": 2945.7, "ZBL": 2935.2, "Kr–C": 2853.1, "Molière": 3391.4}, {"distance_Å": 0.5, "r²SCAN": 2191.3, "LDA": 2180.6, "PBE0": 2190.7, "ωB97M-V": 2193.7, "Hartree–Fock": 2205.8, "MP2": 2197.9, "CCSD(T)": 2199.4, "ZBL": 2147.3, "Kr–C": 2079.3, "Molière": 2560.4}, {"distance_Å": 0.6, "r²SCAN": 1178.1, "LDA": 1171.2, "PBE0": 1177.5, "ωB97M-V": 1179.8, "Hartree–Fock": 1185.0, "MP2": 1180.2, "CCSD(T)": 1181.4, "ZBL": 1210.7, "Kr–C": 1161.9, "Molière": 1511.3}, {"distance_Å": 0.7, "r²SCAN": 686.8, "LDA": 681.6, "PBE0": 686.7, "ωB97M-V": 688.5, "Hartree–Fock": 693.1, "MP2": 688.7, "CCSD(T)": 689.8, "ZBL": 719.4, "Kr–C": 684.2, "Molière": 921.1}, {"distance_Å": 0.8, "r²SCAN": 433.0, "LDA": 428.6, "PBE0": 433.0, "ωB97M-V": 434.6, "Hartree–Fock": 439.3, "MP2": 435.2, "CCSD(T)": 436.3, "ZBL": 444.3, "Kr–C": 418.9, "Molière": 574.0}, {"distance_Å": 0.9, "r²SCAN": 287.7, "LDA": 283.7, "PBE0": 287.6, "ωB97M-V": 289.1, "Hartree–Fock": 294.1, "MP2": 290.0, "CCSD(T)": 291.0, "ZBL": 282.9, "Kr–C": 264.1, "Molière": 363.5}, {"distance_Å": 1.0, "r²SCAN": 196.4, "LDA": 193.0, "PBE0": 196.5, "ωB97M-V": 197.9, "Hartree–Fock": 202.2, "MP2": 198.8, "CCSD(T)": 199.7, "ZBL": 184.7, "Kr–C": 170.1, "Molière": 233.1}, {"distance_Å": 1.1, "r²SCAN": 136.2, "LDA": 133.3, "PBE0": 136.3, "ωB97M-V": 137.8, "Hartree–Fock": 141.0, "MP2": 138.4, "CCSD(T)": 139.0, "ZBL": 123.2, "Kr–C": 111.4, "Molière": 151.0}, {"distance_Å": 1.2, "r²SCAN": 95.99, "LDA": 93.62, "PBE0": 96.29, "ωB97M-V": 97.51, "Hartree–Fock": 100.6, "MP2": 98.27, "CCSD(T)": 98.65, "ZBL": 83.75, "Kr–C": 73.94, "Molière": 98.68}, {"distance_Å": 1.3, "r²SCAN": 69.1, "LDA": 67.0, "PBE0": 69.35, "ωB97M-V": 70.51, "Hartree–Fock": 73.46, "MP2": 70.88, "CCSD(T)": 71.28, "ZBL": 57.93, "Kr–C": 49.55, "Molière": 64.92}, {"distance_Å": 1.4, "r²SCAN": 49.68, "LDA": 47.36, "PBE0": 49.55, "ωB97M-V": 50.37, "Hartree–Fock": 53.65, "MP2": 50.54, "CCSD(T)": 51.03, "ZBL": 40.71, "Kr–C": 33.48, "Molière": 42.96}, {"distance_Å": 1.5, "r²SCAN": 35.62, "LDA": 33.64, "PBE0": 35.5, "ωB97M-V": 36.21, "Hartree–Fock": 39.05, "MP2": 36.36, "CCSD(T)": 36.81, "ZBL": 29.03, "Kr–C": 22.76, "Molière": 28.58}, {"distance_Å": 1.6, "r²SCAN": 25.66, "LDA": 23.97, "PBE0": 25.57, "ωB97M-V": 26.17, "Hartree–Fock": 28.6, "MP2": 26.3, "CCSD(T)": 26.7, "ZBL": 20.97, "Kr–C": 15.56, "Molière": 19.1}, {"distance_Å": 1.8, "r²SCAN": 13.37, "LDA": 12.13, "PBE0": 13.32, "ωB97M-V": 13.72, "Hartree–Fock": 15.44, "MP2": 13.83, "CCSD(T)": 14.11, "ZBL": 11.34, "Kr–C": 7.37, "Molière": 8.622}, {"distance_Å": 2.0, "r²SCAN": 6.926, "LDA": 6.049, "PBE0": 6.924, "ωB97M-V": 7.182, "Hartree–Fock": 8.35, "MP2": 7.248, "CCSD(T)": 7.43, "ZBL": 6.376, "Kr–C": 3.537, "Molière": 3.941}, {"distance_Å": 2.2, "r²SCAN": 3.581, "LDA": 2.972, "PBE0": 3.614, "ωB97M-V": 3.767, "Hartree–Fock": 4.557, "MP2": 3.8, "CCSD(T)": 3.91, "ZBL": 3.699, "Kr–C": 1.716, "Molière": 1.82}, {"distance_Å": 2.4, "r²SCAN": 1.875, "LDA": 1.453, "PBE0": 1.927, "ωB97M-V": 2.011, "Hartree–Fock": 2.557, "MP2": 2.025, "CCSD(T)": 2.087, "ZBL": 2.199, "Kr–C": 0.839, "Molière": 0.847}, {"distance_Å": 2.6, "r²SCAN": 1.017, "LDA": 0.719, "PBE0": 1.074, "ωB97M-V": 1.116, "Hartree–Fock": 1.513, "MP2": 1.124, "CCSD(T)": 1.158, "ZBL": 1.332, "Kr–C": 0.414, "Molière": 0.397}, {"distance_Å": 2.8, "r²SCAN": 0.586, "LDA": 0.364, "PBE0": 0.638, "ωB97M-V": 0.655, "Hartree–Fock": 0.962, "MP2": 0.665, "CCSD(T)": 0.683, "ZBL": 0.818, "Kr–C": 0.205, "Molière": 0.187}, {"distance_Å": 3.0, "r²SCAN": 0.363, "LDA": 0.183, "PBE0": 0.404, "ωB97M-V": 0.407, "Hartree–Fock": 0.659, "MP2": 0.42, "CCSD(T)": 0.432, "ZBL": 0.508, "Kr–C": 0.102, "Molière": 0.089}, {"distance_Å": 3.25, "r²SCAN": 0.217, "LDA": 0.067, "PBE0": 0.24, "ωB97M-V": 0.234, "Hartree–Fock": 0.444, "MP2": 0.251, "CCSD(T)": 0.261, "ZBL": 0.283, "Kr–C": 0.043, "Molière": 0.035}, {"distance_Å": 3.5, "r²SCAN": 0.137, "LDA": 0.005, "PBE0": 0.143, "ωB97M-V": 0.131, "Hartree–Fock": 0.311, "MP2": 0.149, "CCSD(T)": 0.162, "ZBL": 0.16, "Kr–C": 0.018, "Molière": 0.014}, {"distance_Å": 3.75, "r²SCAN": 0.087, "LDA": -0.028, "PBE0": 0.081, "ωB97M-V": 0.065, "Hartree–Fock": 0.218, "MP2": 0.083, "CCSD(T)": 0.097, "ZBL": 0.091, "Kr–C": 0.008, "Molière": 0.006}, {"distance_Å": 4.0, "r²SCAN": 0.053, "LDA": -0.044, "PBE0": 0.042, "ωB97M-V": 0.025, "Hartree–Fock": 0.151, "MP2": 0.039, "CCSD(T)": 0.053, "ZBL": 0.052, "Kr–C": 0.003, "Molière": 0.002}], "closest_approach": {"about": "The turning point of a head-on collision with that energy in the centre-of-mass frame, by interpolating each method's energies.", "values": [{"energy_eV": 1, "distance_Å": {"r²SCAN": 2.606, "LDA": 2.506, "PBE0": 2.626, "ωB97M-V": 2.64, "Hartree–Fock": 2.781, "MP2": 2.643, "CCSD(T)": 2.653, "ZBL": 2.717, "Kr–C": 2.351, "Molière": 2.357}, "formulas'_errors_in_%_of_r²SCAN's_distance": {"ZBL": 4.3, "Kr–C": -9.8, "Molière": -9.6}, "of_the_methods_but_Hartree–Fock": {"spread_in_%_of_r²SCAN's_distance": 5.7, "against_ZBL": "all stop the atoms closer together"}}, {"energy_eV": 3, "distance_Å": {"r²SCAN": 2.254, "LDA": 2.197, "PBE0": 2.258, "ωB97M-V": 2.272, "Hartree–Fock": 2.343, "MP2": 2.274, "CCSD(T)": 2.283, "ZBL": 2.28, "Kr–C": 2.045, "Molière": 2.07}, "formulas'_errors_in_%_of_r²SCAN's_distance": {"ZBL": 1.1, "Kr–C": -9.3, "Molière": -8.2}, "of_the_methods_but_Hartree–Fock": {"spread_in_%_of_r²SCAN's_distance": 3.8, "against_ZBL": "they disagree on the sign"}}, {"energy_eV": 10, "distance_Å": {"r²SCAN": 1.888, "LDA": 1.856, "PBE0": 1.888, "ωB97M-V": 1.898, "Hartree–Fock": 1.941, "MP2": 1.9, "CCSD(T)": 1.907, "ZBL": 1.843, "Kr–C": 1.718, "Molière": 1.762}, "formulas'_errors_in_%_of_r²SCAN's_distance": {"ZBL": -2.4, "Kr–C": -9.0, "Molière": -6.7}, "of_the_methods_but_Hartree–Fock": {"spread_in_%_of_r²SCAN's_distance": 2.7, "against_ZBL": "all stop the atoms farther apart"}}, {"energy_eV": 30, "distance_Å": {"r²SCAN": 1.552, "LDA": 1.534, "PBE0": 1.551, "ωB97M-V": 1.558, "Hartree–Fock": 1.585, "MP2": 1.559, "CCSD(T)": 1.564, "ZBL": 1.49, "Kr–C": 1.428, "Molière": 1.488}, "formulas'_errors_in_%_of_r²SCAN's_distance": {"ZBL": -4.0, "Kr–C": -8.0, "Molière": -4.1}, "of_the_methods_but_Hartree–Fock": {"spread_in_%_of_r²SCAN's_distance": 1.9, "against_ZBL": "all stop the atoms farther apart"}}, {"energy_eV": 100, "distance_Å": {"r²SCAN": 1.188, "LDA": 1.181, "PBE0": 1.189, "ωB97M-V": 1.192, "Hartree–Fock": 1.202, "MP2": 1.195, "CCSD(T)": 1.196, "ZBL": 1.153, "Kr–C": 1.126, "Molière": 1.197}, "formulas'_errors_in_%_of_r²SCAN's_distance": {"ZBL": -2.9, "Kr–C": -5.2, "Molière": 0.7}, "of_the_methods_but_Hartree–Fock": {"spread_in_%_of_r²SCAN's_distance": 1.3, "against_ZBL": "all stop the atoms farther apart"}}, {"energy_eV": 300, "distance_Å": {"r²SCAN": 0.889, "LDA": 0.886, "PBE0": 0.889, "ωB97M-V": 0.891, "Hartree–Fock": 0.895, "MP2": 0.891, "CCSD(T)": 0.892, "ZBL": 0.887, "Kr–C": 0.872, "Molière": 0.943}, "formulas'_errors_in_%_of_r²SCAN's_distance": {"ZBL": -0.3, "Kr–C": -2.0, "Molière": 6.0}, "of_the_methods_but_Hartree–Fock": {"spread_in_%_of_r²SCAN's_distance": 0.7, "against_ZBL": "they disagree on the sign"}}, {"energy_eV": 1000, "distance_Å": {"r²SCAN": 0.629, "LDA": 0.628, "PBE0": 0.629, "ωB97M-V": 0.629, "Hartree–Fock": 0.63, "MP2": 0.629, "CCSD(T)": 0.629, "ZBL": 0.636, "Kr–C": 0.627, "Molière": 0.683}, "formulas'_errors_in_%_of_r²SCAN's_distance": {"ZBL": 1.1, "Kr–C": -0.2, "Molière": 8.6}, "of_the_methods_but_Hartree–Fock": {"spread_in_%_of_r²SCAN's_distance": 0.3, "against_ZBL": "all stop the atoms closer together"}}, {"energy_eV": 3000, "distance_Å": {"r²SCAN": 0.4467, "LDA": 0.4461, "PBE0": 0.4466, "ωB97M-V": 0.4468, "Hartree–Fock": 0.4472, "MP2": 0.447, "CCSD(T)": 0.447, "ZBL": 0.4466, "Kr–C": 0.4423, "Molière": 0.4715}, "formulas'_errors_in_%_of_r²SCAN's_distance": {"ZBL": 0.0, "Kr–C": -1.0, "Molière": 5.5}, "of_the_methods_but_Hartree–Fock": {"spread_in_%_of_r²SCAN's_distance": 0.2, "against_ZBL": "they disagree on the sign"}}]}, "momentum_transfer_cross_section": {"about": "The classical scattering integral of 1 − cos θ over the impact area, at that energy in the centre-of-mass frame, by our own quadrature. A calculated curve counts only where it's positive, so the pair's attraction is left out. The nuclear stopping is the energy that the moving atom loses to one at rest, integrated over the impact area, and so is that area times half its loss in a head-on collision. It's for the elements' mean masses, and leaves out electronic stopping.", "values": [{"energy_eV": 100, "area_Å²": {"r²SCAN": 5.28, "LDA": 5.21, "PBE0": 5.29, "ωB97M-V": 5.32, "Hartree–Fock": 5.44, "MP2": 5.34, "CCSD(T)": 5.35, "ZBL": 4.88, "Kr–C": 4.61, "Molière": 5.14}, "formulas'_errors_in_%_of_r²SCAN's_area": {"ZBL": -7.7, "Kr–C": -12.7, "Molière": -2.8}, "nuclear_stopping": {"Kr on Sr": {"energy_in_the_laboratory_eV": 196, "eV_Å²": {"r²SCAN": 517.0, "ZBL": 477.0}}, "Sr on Kr": {"energy_in_the_laboratory_eV": 205, "eV_Å²": {"r²SCAN": 540.0, "ZBL": 498.0}}}}, {"energy_eV": 300, "area_Å²": {"r²SCAN": 3.06, "LDA": 3.03, "PBE0": 3.06, "ωB97M-V": 3.07, "Hartree–Fock": 3.11, "MP2": 3.08, "CCSD(T)": 3.09, "ZBL": 2.95, "Kr–C": 2.85, "Molière": 3.29}, "formulas'_errors_in_%_of_r²SCAN's_area": {"ZBL": -3.4, "Kr–C": -6.8, "Molière": 7.7}, "nuclear_stopping": {"Kr on Sr": {"energy_in_the_laboratory_eV": 587, "eV_Å²": {"r²SCAN": 897.0, "ZBL": 866.0}}, "Sr on Kr": {"energy_in_the_laboratory_eV": 614, "eV_Å²": {"r²SCAN": 938.0, "ZBL": 906.0}}}}, {"energy_eV": 1000, "area_Å²": {"r²SCAN": 1.55, "LDA": 1.54, "PBE0": 1.55, "ωB97M-V": 1.55, "Hartree–Fock": 1.56, "MP2": 1.55, "CCSD(T)": 1.55, "ZBL": 1.58, "Kr–C": 1.54, "Molière": 1.82}, "formulas'_errors_in_%_of_r²SCAN's_area": {"ZBL": 2.0, "Kr–C": -0.7, "Molière": 17.8}, "nuclear_stopping": {"Kr on Sr": {"energy_in_the_laboratory_eV": 1956, "eV_Å²": {"r²SCAN": 1510.0, "ZBL": 1540.0}}, "Sr on Kr": {"energy_in_the_laboratory_eV": 2046, "eV_Å²": {"r²SCAN": 1580.0, "ZBL": 1610.0}}}}, {"energy_eV": 3000, "area_Å²": {"r²SCAN": 0.812, "LDA": 0.809, "PBE0": 0.812, "ωB97M-V": 0.812, "Hartree–Fock": 0.814, "MP2": 0.813, "CCSD(T)": 0.813, "ZBL": 0.813, "Kr–C": 0.796, "Molière": 0.929}, "formulas'_errors_in_%_of_r²SCAN's_area": {"ZBL": 0.2, "Kr–C": -1.9, "Molière": 14.5}, "nuclear_stopping": {"Kr on Sr": {"energy_in_the_laboratory_eV": 5869, "eV_Å²": {"r²SCAN": 2380.0, "ZBL": 2390.0}}, "Sr on Kr": {"energy_in_the_laboratory_eV": 6137, "eV_Å²": {"r²SCAN": 2490.0, "ZBL": 2490.0}}}}]}, "electronic_states": {"about": "In r²SCAN. The screening is the energy as a share of the bare nuclei's repulsion. The spin is the excess of electrons with one spin over those with the other, or 2S. Where S² is well over S(S + 1), the determinant mixes several spin states, and its spin needn't be the true ground state's. Other methods' spins are given where their lowest configuration's differs. A dipole is positive if the second atom's end is. The next configuration's energy is over the lowest's, and is given only where one that was run lies within 1 eV. It has to differ in its numbers of σ, π, δ or φ electrons, or of doubly filled orbitals.", "values": [{"distance_Å": 0.3, "screening": 0.132, "electrons": "29 σ, 32 π, 12 δ, 1 φ", "spin": 2, "S²": 2.0, "highest_filled_level_eV": -1.87, "dipole_D": -0.86, "spin_in_other_methods": {"MP2": 0, "CCSD(T)": 0}, "starts_tried": 12}, {"distance_Å": 0.35, "screening": 0.104, "electrons": "28 σ, 34 π, 12 δ", "spin": 2, "S²": 2.01, "highest_filled_level_eV": -4.56, "dipole_D": -2.29, "starts_tried": 16}, {"distance_Å": 0.4, "screening": 0.0826, "electrons": "28 σ, 34 π, 12 δ", "spin": 2, "S²": 2.0, "highest_filled_level_eV": -4.44, "dipole_D": 0.38, "next_configuration_eV": 0.89, "starts_tried": 12}, {"distance_Å": 0.45, "screening": 0.0672, "electrons": "28 σ, 34 π, 12 δ", "spin": 2, "S²": 2.0, "highest_filled_level_eV": -4.06, "dipole_D": 0.22, "next_configuration_eV": 0.85, "starts_tried": 12}, {"distance_Å": 0.5, "screening": 0.0556, "electrons": "30 σ, 32 π, 12 δ", "spin": 0, "S²": 0.0, "highest_filled_level_eV": -3.45, "dipole_D": 0.98, "starts_tried": 9}, {"distance_Å": 0.6, "screening": 0.0359, "electrons": "30 σ, 32 π, 12 δ", "spin": 0, "S²": 0.0, "highest_filled_level_eV": -4.36, "dipole_D": 0.76, "starts_tried": 10}, {"distance_Å": 0.7, "screening": 0.0244, "electrons": "30 σ, 32 π, 12 δ", "spin": 0, "S²": 0.0, "highest_filled_level_eV": -3.58, "dipole_D": 0.78, "starts_tried": 13}, {"distance_Å": 0.8, "screening": 0.0176, "electrons": "30 σ, 32 π, 12 δ", "spin": 0, "S²": 0.0, "highest_filled_level_eV": -2.92, "dipole_D": 0.75, "starts_tried": 13}, {"distance_Å": 0.9, "screening": 0.0131, "electrons": "30 σ, 32 π, 12 δ", "spin": 0, "S²": 0.0, "highest_filled_level_eV": -2.29, "dipole_D": 0.66, "next_configuration_eV": 0.64, "starts_tried": 14}, {"distance_Å": 1.0, "screening": 0.00997, "electrons": "31 σ, 32 π, 11 δ", "spin": 2, "S²": 2.0, "highest_filled_level_eV": -3.01, "dipole_D": -0.35, "spin_in_other_methods": {"LDA": 0, "ωB97M-V": 0, "MP2": 0}, "next_configuration_eV": 0.38, "starts_tried": 16}, {"distance_Å": 1.1, "screening": 0.0076, "electrons": "31 σ, 32 π, 11 δ", "spin": 2, "S²": 2.0, "highest_filled_level_eV": -2.32, "dipole_D": -0.21, "spin_in_other_methods": {"Hartree–Fock": 4}, "next_configuration_eV": 0.17, "starts_tried": 26}, {"distance_Å": 1.2, "screening": 0.00585, "electrons": "32 σ, 32 π, 10 δ", "spin": 4, "S²": 6.0, "highest_filled_level_eV": -2.64, "dipole_D": -1.3, "spin_in_other_methods": {"LDA": 2, "ωB97M-V": 2, "CCSD(T)": 2}, "next_configuration_eV": 0.29, "starts_tried": 20}, {"distance_Å": 1.3, "screening": 0.00456, "electrons": "32 σ, 32 π, 10 δ", "spin": 4, "S²": 6.0, "highest_filled_level_eV": -2.61, "dipole_D": -0.51, "spin_in_other_methods": {"LDA": 2, "PBE0": 2, "ωB97M-V": 2, "MP2": 0, "CCSD(T)": 2}, "next_configuration_eV": 0.16, "starts_tried": 23}, {"distance_Å": 1.4, "screening": 0.00353, "electrons": "34 σ, 32 π, 8 δ", "spin": 0, "S²": 0.0, "highest_filled_level_eV": -3.59, "dipole_D": -0.19, "next_configuration_eV": 0.42, "starts_tried": 14}, {"distance_Å": 1.5, "screening": 0.00271, "electrons": "34 σ, 32 π, 8 δ", "spin": 0, "S²": 0.0, "highest_filled_level_eV": -3.35, "dipole_D": 0.18, "next_configuration_eV": 0.8, "starts_tried": 12}, {"distance_Å": 1.6, "screening": 0.00208, "electrons": "34 σ, 32 π, 8 δ", "spin": 0, "S²": 0.0, "highest_filled_level_eV": -3.19, "dipole_D": 0.28, "starts_tried": 12}, {"distance_Å": 1.8, "screening": 0.00122, "electrons": "34 σ, 32 π, 8 δ", "spin": 0, "S²": 0.0, "highest_filled_level_eV": -3.06, "dipole_D": -0.17, "starts_tried": 12}, {"distance_Å": 2.0, "screening": 0.000703, "electrons": "34 σ, 32 π, 8 δ", "spin": 0, "S²": 0.0, "highest_filled_level_eV": -3.05, "dipole_D": -1.08, "starts_tried": 12}, {"distance_Å": 2.2, "screening": 0.0004, "electrons": "34 σ, 32 π, 8 δ", "spin": 0, "S²": 0.0, "highest_filled_level_eV": -3.06, "dipole_D": -1.98, "starts_tried": 12}, {"distance_Å": 2.4, "screening": 0.000228, "electrons": "34 σ, 32 π, 8 δ", "spin": 0, "S²": 0.0, "highest_filled_level_eV": -3.08, "dipole_D": -2.63, "starts_tried": 12}, {"distance_Å": 2.6, "screening": 0.000134, "electrons": "34 σ, 32 π, 8 δ", "spin": 0, "S²": 0.0, "highest_filled_level_eV": -3.11, "dipole_D": -2.99, "starts_tried": 12}, {"distance_Å": 2.8, "screening": 8.33e-05, "electrons": "34 σ, 32 π, 8 δ", "spin": 0, "S²": 0.0, "highest_filled_level_eV": -3.15, "dipole_D": -3.06, "starts_tried": 12}, {"distance_Å": 3.0, "screening": 5.52e-05, "electrons": "34 σ, 32 π, 8 δ", "spin": 0, "S²": 0.0, "highest_filled_level_eV": -3.2, "dipole_D": -2.91, "starts_tried": 12}, {"distance_Å": 3.25, "screening": 3.59e-05, "electrons": "34 σ, 32 π, 8 δ", "spin": 0, "S²": 0.0, "highest_filled_level_eV": -3.28, "dipole_D": -2.52, "starts_tried": 12}, {"distance_Å": 3.5, "screening": 2.44e-05, "electrons": "34 σ, 32 π, 8 δ", "spin": 0, "S²": 0.0, "highest_filled_level_eV": -3.35, "dipole_D": -2.03, "starts_tried": 12}, {"distance_Å": 3.75, "screening": 1.66e-05, "electrons": "34 σ, 32 π, 8 δ", "spin": 0, "S²": 0.0, "highest_filled_level_eV": -3.41, "dipole_D": -1.54, "starts_tried": 12}, {"distance_Å": 4.0, "screening": 1.08e-05, "electrons": "34 σ, 32 π, 8 δ", "spin": 0, "S²": 0.0, "highest_filled_level_eV": -3.46, "dipole_D": -1.1, "starts_tried": 12}]}, "convergence_with_the_basis": [{"distance_Å": 0.45, "r²SCAN_eV": {"double_zeta": 2963.8, "triple_zeta": 2940.0, "quadruple_zeta": 2938.3}, "triple_over_quadruple_in_%": 0.1}, {"distance_Å": 0.9, "r²SCAN_eV": {"double_zeta": 289.4, "triple_zeta": 287.7, "quadruple_zeta": 286.7}, "triple_over_quadruple_in_%": 0.3}, {"distance_Å": 1.6, "r²SCAN_eV": {"double_zeta": 25.8, "triple_zeta": 25.66, "quadruple_zeta": 25.58}, "triple_over_quadruple_in_%": 0.3}, {"distance_Å": 2.2, "r²SCAN_eV": {"double_zeta": 3.605, "triple_zeta": 3.581, "quadruple_zeta": 3.557}, "triple_over_quadruple_in_%": 0.7}], "against_VASP": {"about": "How close VASP's PAW files can come. These are other runs than those above: r²SCAN without spin and with Fermi smearing of 0.3 eV, for the pair and its atoms, so that both codes treat spin and occupations alike. The values are free energies. VASP had its PBE-made files, a cubic box of 11 Å and the stated cutoff. Its error is against PySCF with all electrons, and includes those of its frozen cores, its overlapping spheres, its cutoff and its box, and that of PySCF's basis. The box's reached 3.5% in tests with Cs, at 3 eV. VASP's error is given as a percentage only where the all-electron repulsion is over 3 eV. A null is a run that didn't converge or finish, as VASP's may not where its spheres overlap far.", "values": [{"distance_Å": 1.0, "all_electrons_eV": 196.2, "VASP_eV": {"Kr and Sr_sv at 400 eV": 175.5, "Kr_GW and Sr_sv_GW at 900 eV": 191.1}, "error_in_%": {"Kr and Sr_sv at 400 eV": -10.5, "Kr_GW and Sr_sv_GW at 900 eV": -2.6}}, {"distance_Å": 1.1, "all_electrons_eV": 136.2, "VASP_eV": {"Kr and Sr_sv at 400 eV": 128.0, "Kr_GW and Sr_sv_GW at 900 eV": 134.8}, "error_in_%": {"Kr and Sr_sv at 400 eV": -6.0, "Kr_GW and Sr_sv_GW at 900 eV": -1.0}}, {"distance_Å": 1.2, "all_electrons_eV": 96.25, "VASP_eV": {"Kr and Sr_sv at 400 eV": 94.44, "Kr_GW and Sr_sv_GW at 900 eV": 96.26}, "error_in_%": {"Kr and Sr_sv at 400 eV": -1.9, "Kr_GW and Sr_sv_GW at 900 eV": 0.0}}, {"distance_Å": 1.3, "all_electrons_eV": 69.13, "VASP_eV": {"Kr and Sr_sv at 400 eV": 70.19, "Kr_GW and Sr_sv_GW at 900 eV": 69.75}, "error_in_%": {"Kr and Sr_sv at 400 eV": 1.5, "Kr_GW and Sr_sv_GW at 900 eV": 0.9}}, {"distance_Å": 1.4, "all_electrons_eV": 49.59, "VASP_eV": {"Kr and Sr_sv at 400 eV": 51.66, "Kr_GW and Sr_sv_GW at 900 eV": 50.31}, "error_in_%": {"Kr and Sr_sv at 400 eV": 4.2, "Kr_GW and Sr_sv_GW at 900 eV": 1.5}}, {"distance_Å": 1.5, "all_electrons_eV": 35.59, "VASP_eV": {"Kr and Sr_sv at 400 eV": 37.53, "Kr_GW and Sr_sv_GW at 900 eV": 36.07}, "error_in_%": {"Kr and Sr_sv at 400 eV": 5.4, "Kr_GW and Sr_sv_GW at 900 eV": 1.3}}, {"distance_Å": 1.6, "all_electrons_eV": 25.65, "VASP_eV": {"Kr and Sr_sv at 400 eV": 27.08, "Kr_GW and Sr_sv_GW at 900 eV": 25.87}, "error_in_%": {"Kr and Sr_sv at 400 eV": 5.6, "Kr_GW and Sr_sv_GW at 900 eV": 0.9}}, {"distance_Å": 1.8, "all_electrons_eV": 13.35, "VASP_eV": {"Kr and Sr_sv at 400 eV": 13.93, "Kr_GW and Sr_sv_GW at 900 eV": 13.35}, "error_in_%": {"Kr and Sr_sv at 400 eV": 4.4, "Kr_GW and Sr_sv_GW at 900 eV": 0.0}}, {"distance_Å": 2.0, "all_electrons_eV": 6.901, "VASP_eV": {"Kr and Sr_sv at 400 eV": 7.105, "Kr_GW and Sr_sv_GW at 900 eV": 6.885}, "error_in_%": {"Kr and Sr_sv at 400 eV": 2.9, "Kr_GW and Sr_sv_GW at 900 eV": -0.2}}, {"distance_Å": 2.2, "all_electrons_eV": 3.55, "VASP_eV": {"Kr and Sr_sv at 400 eV": 3.609, "Kr_GW and Sr_sv_GW at 900 eV": 3.527}, "error_in_%": {"Kr and Sr_sv at 400 eV": 1.6, "Kr_GW and Sr_sv_GW at 900 eV": -0.6}}]}, "notes_on_the_results": {"doubts": ["At 1.1, 1.2 Å a coupled-cluster amplitude is over 0.25, so one determinant describes the pair poorly, and MP2 and CCSD(T) are less sure there."]}, "run_times": ["a free atom's levels in PySCF, in r²SCAN and then Hartree–Fock, to choose its frozen core, 2 runs (1 atoms): 3 s each on 16 vCPUs (AMD EPYC, Intel Xeon).", "all-electron runs of a free atom in PySCF: a search of its configurations in r²SCAN, and then LDA, PBE0, ωB97M-V, Hartree–Fock, MP2 and CCSD(T), 2 runs (1 atoms): 34 to 44 s each on 16 vCPUs (AMD EPYC, Intel Xeon).", "all-electron runs of the pair at each distance in PySCF: a search of its configurations in r²SCAN, and then LDA, PBE0, ωB97M-V, Hartree–Fock, MP2 and CCSD(T) (2 atoms): 2,490 s on 32 vCPUs (AMD EPYC).", "a search of the pair's configurations, in all-electron Hartree–Fock in PySCF (2 atoms): 1,894 s on 16 vCPUs (Intel Xeon).", "all-electron r²SCAN single points without spin in PySCF, of the pair and its atoms (2 atoms): 77 s on 16 vCPUs (AMD EPYC)."]}